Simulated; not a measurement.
{"formula": "BiSnSbO6", "space_group": "P312", "property": "point defect", "of": {"defect": "Si on Sb's site"}, "method": {"name": "r²SCAN supercell at one k-point, searched from several starting structures in PBEsol, relaxed in VASP, given its energies by single points in our DFT code, corrected for its size, and set against HSE06's band edges", "program": "VASP 6.6.1 for the supercells' structures, with our DFT code for their energies, our DFT code for the band edges and the permittivity, and pydefect 0.10.1 for the correction", "known_error": "Twenty-four acceptors' levels were 0.26 eV from measured ones on average, and mostly too deep, and localised holes were up to 0.8 eV too deep; formation energies were 0.5 eV off for Schottky and Frenkel pairs, nearly all in halides, and a like calculation of neutral oxygen vacancies was 0.8 eV off. All those tests but the oxygen vacancies' had VASP's energies for the supercells, and not our DFT code's. The cells weren't relaxed again in our DFT code, which would usually change the energies only slightly. A capture's relaxation and emission peak are more sensitive to that."}, "notes": ["Charges from +1 to −1 were calculated, in a supercell of 72 atoms whose images lie 9.9 Å apart. There, at one mean-value k-point, away from Γ, VASP relaxed nine defect structures with PBEsol, and then, with r²SCAN, the best at each charge that the defect held. A relaxation stops, often at its first step in the second functional, once it is predicted to gain under 4 meV more in the first or 8 meV in the second, and that gain is counted. One that runs out of steps may have up to 50 meV left. The size correction (after Kumagai and Oba) uses a static permittivity of 23 to 25 by axis.", "Only the nearest neighbours are listed, so longer bonds may be left out. In such a compound of Bi, HSE06's gap may be too wide as well as too narrow, and the levels' depths err with it. The edges' error also passes into the formation energies of charged states, and of those with a shallow or localised carrier.", "The remaining notes are on the crystal's structure and ground state.", "With spin–orbit coupling a gap in r²SCAN is usually too narrow, so it needn't be nearer the real one than the gap without."], "caution": "Some of these results are doubtful; see the notes after them.", "values": {"host_band_gap_eV": 3.45, "stable_charges": [0, -1], "further_charges_may_be_stable": true, "transition_levels": [{"charges": "0/-1", "above_valence_band_eV": 0.58, "below_conduction_band_eV": 2.87, "kind": "hole localised at the defect"}], "formation_energy_with_fermi_level_at_valence_band_top_eV": {"+1": 3.28, "0": 2.44, "-1": 3.02}, "formation_energy_with_fermi_level_in_mid_gap_eV": 1.29, "growth_for_these_energies": {"favours_the_defect": "most", "chemical_potentials_from_elements_at_0_K_eV": {"Si": -6.86, "Sb": -2.79}, "in_equilibrium_with": ["the phases into which the crystal would decompose, in its place", "O₂ gas at 1000 K and 1 bar", "solid BiSbO₄ from the Materials Project", "solid SiO₂ from the Materials Project", "solid Bi₄Si₃O₁₂ from the Materials Project"]}, "unpaired_electrons": {"0": 1, "-1": 0}, "capture_of_a_carrier": {"charge_before": 0, "captures": "electron", "zero_phonon_line_eV": 2.87, "relaxation_energy_eV": 1.28, "mean_phonon_energy_meV": 58, "huang_rhys_factor": 22.2, "classical_barrier_to_nonradiative_capture_eV": 0.49, "emission_peak_if_radiative_eV": 1.59, "emission_width_at_300_K_eV": 0.71}}, "structure": {"cell": {"a": 5.357, "c": 4.965}, "sites": [["Bi", "1a", 0, 0, 0], ["Sn", "1d", "1/3", "2/3", 0.5], ["Sb", "1f", "2/3", "1/3", 0.5], ["O", "6l", 0.3697, 0.01, 0.2791]], "relaxed_in": "r²SCAN", "starting_structure": "a calculated one, made by putting other elements into a structure from the Materials Project or the Crystallography Open Database and relaxing it with the learned potential PET-OMat"}, "ground_state": {"method": "r²SCAN", "program": "our DFT code", "energy_above_hull_meV_per_atom": 30, "magnetic_order": "none"}, "notes_on_the_results": {"notes": ["Aligned by the mean electrostatic potential, HSE06's valence-band top lies 0.48 eV below r²SCAN's, and its conduction-band bottom 0.21 eV above r²SCAN's, whose gap is 2.76 eV with the supercell's settings. These values leave out spin–orbit coupling, which narrows the ground state's gap by 0.39 eV. Unless it is said below, a deep level stays put while those edges move, so its depth changes by that edge's shift.", "The formation energies and levels are from single points in our DFT code with r²SCAN, at the same k-point, on the structures that VASP relaxed: the perfect cell's and the defect's at charges of +1 and −1, and also as the trapped hole distorts it. The elements' energies are our DFT code's too, as the chemical potentials are. The structures, the spins, the orbitals that decide which states count and the relaxation that follows a capture are VASP's. So are r²SCAN's own gap and band edges above.", "At the level (0/−1) the hole is localised on a pair of O that were 2.61 Å apart. Its energy is taken from the orbital that it empties, in the distorted cell with that orbital filled, since r²SCAN would spread it out, and moves with the valence-band top from r²SCAN to HSE06. It isn't known whether the defect can turn positive, since no starting structure put a second hole into the first one's distortion.", "At a charge of −1, it has 6 O at 1.82 Å, where Sb had 6 O at 1.99 Å. At a charge of 0 the defect has the localised hole. It is shared by two O, which close from 2.61 to 2.30 Å and hold 50% and 42% of its orbital.", "These energies put the crystal 30 meV per atom above its competing phases of other formulas, which is within the functional's error, so it is taken as level with them, which narrows the chemical potentials' range or fixes them.", "At a charge of 0 the defect can capture an electron from the conduction-band bottom, which frees 2.87 eV. The atoms then move, by 4.5 amu^½ Å in mass-weighted distance, and give 1.28 eV to phonons, so the emission peaks at 1.59 eV. Of that relaxation, 0.35 eV is the correction for the cell's size, mostly for the ions' polarisation beyond it. The motion and its forces are only those within the cell. By the forces that set off that motion, the phonons' mean energy is 58 meV, and so the Huang–Rhys factor is 22. That makes the band 0.64 eV wide at half its height in the cold, and 0.71 eV at 300 K. The two states' parabolas cross 0.49 eV up, which is the classical barrier to capture without light. Any error in HSE06's gap passes into these energies. Stiff modes rule the phonons' mean energy, so the Huang–Rhys factor is a lower bound. In our tests in GaN, this method's emission peaks were 0.15 to 0.9 eV too low.", "O₂ is taken as no richer than at 1000 K and 1 bar, and all else is at 0 K. With the Fermi level less than 0.43 eV below the conduction-band bottom its energy is below zero, so it would form until it had pushed the Fermi level back.", "Another form of this crystal is 1 meV per atom lower, so this one may be unstable to a distortion that this supercell can't hold.", "The remaining notes are on the crystal's structure and ground state.", "Without spin–orbit coupling, a wide gap in r²SCAN of an oxide of Bi is typically within about 10% of the measured edge of absorption."]}, "run_times": {"this_property": ["Our DFT code, r²SCAN single point (9 atoms, 96 k-points): 7 s on 4 vCPUs (AMD EPYC).", "Our DFT code, HSE06 single point with band energies (9 atoms, 96 k-points, bands at 2 k-points): 46 s on 16 vCPUs (Intel Xeon).", "Our DFT code, r²SCAN single point with band energies (9 atoms, 150 k-points, bands at 4 k-points): 14 s on 4 vCPUs (Intel Xeon).", "Our DFT code, r²SCAN DFPT Γ-point phonons, permittivity and Born charges with their ground state (9 atoms, 96 k-points, further k-points of its own for the field's response): 39 s on 16 vCPUs (Intel Xeon).", "pydefect, finite-size charge corrections, 13 runs: 2 to 4 s each on 4 vCPUs (AMD EPYC), summing to 39 s.", "Our DFT code, r²SCAN single point, 4 runs (72 atoms, 1 k-point): from 16 s to 77 s (charged cell) on 4 vCPUs (Intel Xeon), summing to 3.5 min.", "Our DFT code, r²SCAN single point with band energies (9 atoms, 150 k-points, bands at 18 k-points): 10 s on 4 vCPUs (Intel Xeon).", "Its runs, timed or not, include those on the perfect crystal, and any on an element, but not those behind its hull of competing phases."]}}